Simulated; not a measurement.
{"subject": "Segregation of C as an interstitial to the (103)[010] symmetric tilt boundary of WSi2 (C11b)", "series": ["Guests as interstitials at the (103)[010] symmetric tilt boundary of WSi2 (C11b), in which the guest changes", "C as an interstitial at the grain boundaries of WSi2 (C11b), in which the boundary changes"], "method": "Plane-wave PAW r²SCAN, at a cutoff of 390 eV, with no spin–orbit coupling, zero-point energy or entropy. The periodic cell has 210 sites and one guest for every 1.00 nm² of the boundary, 10.1 Å from its images. Its size is fixed, and its second boundary, whose atoms are held, is 14.2 Å away. The learned potential PET-MAD proposed forms at the boundary from 66 starts. r²SCAN relaxed 6 of those forms, mostly the likeliest to be lowest. The perfect crystal, in a cell of 81 sites, was searched likewise. Throughout, the perfect crystal included, the guest is an added atom. It may prefer another sort of site, which isn't compared here. A guest beside a vacancy wasn't tried, and a large one may lie lower there. Relaxations ran to 0.015 eV/Å, looser than the program's default, on 4 k-points with a Gaussian smearing of 0.25 eV. Each energy is a single point on 19 k-points, at a smearing of 0.15 eV, with a search for lower electronic states, extrapolated to no smearing. In those the program solves a few k-points and interpolates to the rest, which isn't its default, and the search's trials take a coarser mesh. The other cells' meshes are about as dense. The other methods are such single points on r²SCAN's lowest structures, scaled to their own volume of WSi2: PBEsol (390 eV, lengths × 0.9988) and RPBE (390 eV, lengths × 1.011). Neighbours are an element's atoms up to 1.25 times as far as its nearest. A segregation energy is a form's energy less that of the guest's lowest form in the perfect crystal, so a negative one means that the boundary binds it. The perfect crystal's two low forms were also relaxed in r²SCAN in a cell of 432 sites, where that method puts the other one lower. That changes its lowest energy by -0.09 eV in r²SCAN, -0.08 eV in PBEsol and -0.11 eV in RPBE, and the segregation energies count from there. Whether the guest would dissolve or precipitate isn't tested.", "known_errors": "In our tests on 6 cases in conducting compounds, twice the area moved the lowest segregation energy by 0.03 eV on average (3% of the mean size, and at most 0.05 eV), and the change in the work of separation by 0.02 eV on average (2% of the mean size, and at most 0.03 eV). Harder searches on other potentials found a form over 0.05 eV lower, in the bulk or at the boundary, in 1 of 20 random cases, and on the faces in 1 of 20. The wider cells were of NiAl, RuAl and TiN, the searches were in those, ZrN and TaN, and neither had a silicide or an antisite. An added guest in a conducting compound has many forms. In MoSi2 and WSi2 a defect's energy can converge slowly with the cell's size. So a weak binding's sign may differ at a lower coverage. ", "lab_check": "Too few measurements could be compared to pass or fail our segregation energies in conducting compounds. Against the only one, a loosely measured free energy in NiAl, r²SCAN bound the guest too strongly, by 438% of the measured size.", "clean_boundary": {"method": "r²SCAN", "crystal": "C11b", "disorientation_deg": 78.16, "energy_J_m2": 0.89, "excess_volume_A": 0.03, "work_of_separation_J_m2": 4.23, "roomiest_hole_radius_A": 1.75, "roomiest_hole_radius_in_the_bulk_A": 1.74, "repeat_in_coincidence_cells": 1, "found_by": "A search of 1,704 trials on interatomic potentials, ranked by the learned PET-MAD, varied the grains' slide, the boundary's number of atoms and its repeat, at the crystal's composition. r²SCAN relaxed the lowest candidates, and this is the lowest of those that ended soundly, or the simplest that ties with it."}, "in_the_perfect_crystal": [{"form": "interstitial", "r²SCAN": {"nearest_site_of_the_clean_cell_A": 1.63, "guest_to_neighbours_A": {"Si": [1.83, 1.83, 1.95], "W": [2.01, 2.19]}, "guest_Voronoi_volume_A3": 8.4, "largest_move_of_the_host_A": 0.24, "guest_Bader_charge_e": -2.63}}, {"form": "interstitial", "r²SCAN": {"nearest_site_of_the_clean_cell_A": 1.61, "guest_to_neighbours_A": {"W": [1.89, 1.89], "Si": [2.12, 2.12, 2.12, 2.12]}, "guest_Voronoi_volume_A3": 8.6, "largest_move_of_the_host_A": 0.28, "guest_Bader_charge_e": -2.21, "above_the_lowest_eV": 0.1}}], "at_the_boundary": [{"form": "interstitial, on the plane", "such_places_per_nm2": 5.02, "r²SCAN": {"nearest_site_of_the_clean_cell_A": 1.64, "guest_to_neighbours_A": {"Si": [1.88, 1.88, 1.93], "W": [2.2, 2.2, 2.33]}, "guest_Voronoi_volume_A3": 8.8, "largest_move_of_the_host_A": 0.24, "guest_Bader_charge_e": -2.63, "segregation_energy_eV": -2.75}}, {"form": "interstitial, 1.0 Å from the plane", "such_places_per_nm2": 10.05, "r²SCAN": {"nearest_site_of_the_clean_cell_A": 1.62, "guest_to_neighbours_A": {"Si": [1.81, 1.86, 2.06, 2.06], "W": [2.17, 2.17]}, "guest_Voronoi_volume_A3": 8.2, "largest_move_of_the_host_A": 0.25, "guest_Bader_charge_e": -2.76, "segregation_energy_eV": -2.03}}, {"form": "interstitial, 3.5 Å from the plane", "such_places_per_nm2": 10.05, "r²SCAN": {"nearest_site_of_the_clean_cell_A": 1.49, "guest_to_neighbours_A": {"Si": [1.86, 1.86, 1.92], "W": [2.01, 2.33]}, "guest_Voronoi_volume_A3": 9.1, "largest_move_of_the_host_A": 0.53, "guest_Bader_charge_e": -2.53, "segregation_energy_eV": -0.94}}], "lowest_form": {"segregation_energy_eV": {"r²SCAN": -2.75, "PBEsol": -2.61, "RPBE": -2.5}, "agreement": "The methods agree on the sign. In r²SCAN, PBEsol and RPBE the boundary binds the guest. They span 0.25 eV, or 9% of the largest."}, "cohesion": {"method": "The cell is parted at the weakest cut that was found for the clean boundary (others may be as weak) by 13 Å of vacuum, with a dipole correction, and relaxed. The change in the work of separation is the guest's energy on the faces less that in its lowest form at the boundary (Rice and Wang's measure), so a positive one strengthens it and a negative one embrittles it. This is ideal brittle parting, with no plasticity, and it matters only as far as the guest gathers there. r²SCAN relaxed 4 of the potential's forms on the faces.", "lab_check": "Too few measurements could be compared to pass or fail our changes to cohesion in conducting compounds. r²SCAN had the right sign for 0 of 2 guests that mechanical tests find to strengthen NiAl's boundaries, or for 2 of 2 with the guest left where the cut finds it. No other compound was checked.", "with_the_guest_in_its_lowest_form_on_or_just_under_either_face": {"form": "added, 0.2 Å beyond the outermost plane of a face that ends in Si and W", "r²SCAN": {"guest_to_neighbours_A": {"Si": [1.87, 1.93, 1.93], "W": [2.25, 2.35]}, "largest_move_of_the_host_A": 0.38, "guest_Bader_charge_e": -2.51, "change_in_work_function_eV": -0.01, "segregation_energy_eV": -4.94}, "change_in_work_of_separation_eV_per_guest": {"r²SCAN": -2.18, "PBEsol": -1.97, "RPBE": -1.91}, "at_this_coverage": {"r²SCAN": {"J_m2": -0.35, "percent_of_the_clean_work": -8.3}}, "agreement": "The methods agree on the sign. In r²SCAN, PBEsol and RPBE it lowers the work of separation of the boundary. They span 0.27 eV, or 12% of the largest."}, "with_the_guest_left_where_that_cut_finds_it": "the same form"}, "structure": {"about": "The lowest form at the boundary, relaxed in r²SCAN, in Å, from the guest outwards. The boundary is normal to z.", "cell": [[8.029, -6.199, 0.0], [8.029, 6.199, 0.0], [0.0, 0.0, 28.349]], "atoms": "C 0.00 0.00 0.00; Si 1.85 -0.33 0.00; Si -1.85 -0.33 0.00; Si 0.00 1.93 0.00; W 0.00 0.16 -2.19; W 0.00 0.16 2.19; W 0.00 -2.33 0.00; Si 1.62 -1.93 2.07; Si 1.62 -1.93 -2.07; Si -1.62 -1.93 2.07; Si -1.62 -1.93 -2.07; Si 1.60 2.19 -2.07; Si 1.60 2.19 2.07; Si -1.60 2.19 -2.07; Si -1.60 2.19 2.07; Si 3.21 1.79 0.00; Si -3.21 1.79 0.00; W -3.21 0.13 2.07; W -3.21 0.13 -2.07; W 3.21 0.13 2.07; W 3.21 0.13 -2.07; W 3.22 -2.37 0.00; W -3.22 -2.37 0.00; W 1.61 3.84 0.00; W -1.61 3.84 0.00; Si 0.00 -1.51 4.12; Si 0.00 -1.51 -4.12; Si -1.62 0.55 -4.10; Si 1.62 0.55 -4.10; Si 1.62 0.55 4.10; Si -1.62 0.55 4.10; Si 0.00 -4.02 2.03; Si 0.00 -4.02 -2.03; Si 1.59 -4.42 0.00; Si -1.59 -4.42 0.00; Si 0.00 4.29 -2.05; Si 0.00 4.29 2.05; Si 4.83 -0.32 0.00; Si -4.84 -0.32 0.00; W 0.00 2.62 4.09; W 0.00 2.62 -4.09; Si 3.22 -1.52 4.09; Si 3.22 -1.52 -4.09; Si -3.22 -1.52 4.09; Si -3.22 -1.52 -4.09; Si 4.82 -1.93 2.04; Si 4.82 -1.93 -2.04; Si -4.82 -1.93 -2.04; Si -4.82 -1.93 2.04; W 1.60 -3.58 4.07; W 1.60 -3.58 -4.07; W -1.60 -3.58 4.07; W -1.60 -3.58 -4.07; Si 4.82 2.18 2.04; Si 4.82 2.18 -2.04; Si -4.82 2.18 -2.04; Si -4.82 2.18 2.04; W 3.22 2.61 -4.07; W 3.22 2.61 4.07; W -3.22 2.61 -4.07; W -3.22 2.61 4.07; Si 0.00 5.89 0.00; Si 0.00 0.97 -6.12; Si 0.00 0.97 6.12; Si 4.83 0.56 -4.08; Si 4.83 0.56 4.08; Si -4.83 0.56 -4.08; Si -4.83 0.56 4.08; Si 1.60 4.67 4.09; Si 1.60 4.67 -4.09; Si -1.60 4.67 -4.09; Si -1.60 4.67 4.09; W 1.62 -1.09 6.11; W -1.62 -1.09 6.11; W -1.62 -1.09 -6.11; W 1.62 -1.09 -6.11; W -6.42 0.13 2.07; W 6.42 0.13 -2.07; W -6.42 0.13 -2.07; W 6.42 0.13 2.07; Si 0.00 -3.15 6.09; Si 0.00 -3.15 -6.09; Si 0.00 -5.64 4.08; Si 0.00 -5.64 -4.08; Si 3.22 0.97 -6.11; Si 3.22 0.97 6.11; Si -3.22 0.97 -6.11; Si -3.22 0.97 6.11; Si 1.61 3.05 6.09; Si -1.61 3.05 -6.09; Si -1.61 3.05 6.09; Si 1.61 3.05 -6.09; Si -3.21 -3.15 6.09; Si 3.21 -3.15 6.09; Si 3.21 -3.15 -6.09; Si -3.21 -3.15 -6.09; W 4.82 -1.09 6.10; W -4.82 -1.09 -6.10; W -4.82 -1.09 6.10; W 4.82 -1.09 -6.10; W 0.00 5.11 -6.10; W 0.00 5.11 6.10; Si 0.00 -0.66 8.11; Si 0.00 -0.66 -8.11; W 1.61 1.40 8.12; W -1.61 1.40 8.12; W 1.61 1.40 -8.12; W -1.61 1.40 -8.12; Si 1.61 -2.74 8.13; Si -1.61 -2.74 8.13; Si 1.61 -2.74 -8.13; Si -1.61 -2.74 -8.13; Si 3.22 -0.66 8.11; Si -3.22 -0.66 8.11; Si -3.22 -0.66 -8.11; Si 3.22 -0.66 -8.11; Si 0.00 3.46 -8.13; Si 0.00 3.46 8.13; Si 6.43 0.97 6.11; Si 6.43 0.97 -6.11; Si -6.43 0.97 -6.11; Si -6.43 0.97 6.11; Si 3.21 3.46 -8.13; Si -3.21 3.46 -8.13; Si 3.21 3.46 8.13; Si -3.21 3.46 8.13; W 0.00 -4.80 8.12; W 0.00 -4.80 -8.12; W -4.82 1.40 -8.12; W 4.82 1.40 8.12; W 4.82 1.40 -8.12; W -4.82 1.40 8.12; Si 1.61 -0.25 10.14; Si -1.61 -0.25 10.14; Si -1.61 -0.25 -10.14; Si 1.61 -0.25 -10.14; Si 0.00 1.84 10.12; Si 0.00 1.84 -10.12; Si 6.42 -0.66 8.11; Si -6.42 -0.66 8.11; Si -6.42 -0.66 -8.11; Si 6.42 -0.66 -8.11; W 0.00 -2.30 10.14; W 0.00 -2.30 -10.14; Si -3.21 1.84 10.13; Si -3.21 1.84 -10.13; Si 3.21 1.84 10.13; Si 3.21 1.84 -10.13; W -3.21 -2.30 10.13; W 3.21 -2.30 10.14; W -3.21 -2.30 -10.13; W 3.21 -2.30 -10.13; W 1.61 3.89 -10.13; W -1.61 3.90 -10.13; W 1.61 3.90 10.13; W -1.61 3.90 10.13; Si 1.61 -4.36 10.13; Si -1.61 -4.36 10.13; Si -1.61 -4.36 -10.13; Si 1.61 -4.36 -10.13; Si 4.82 -0.25 10.14; Si -4.82 -0.25 10.14; Si -4.82 -0.25 -10.14; Si 4.82 -0.25 -10.14; Si 0.00 5.95 -10.14; Si 0.00 5.95 10.14; W 0.00 0.18 12.14; W 0.00 0.18 -12.14; Si -1.61 -1.88 12.16; Si 1.61 -1.88 12.16; Si -1.61 -1.88 -12.16; Si 1.61 -1.88 -12.16; Si -1.61 2.24 12.15; Si 1.61 2.24 12.15; Si -1.61 2.24 -12.15; Si 1.61 2.24 -12.15; W 3.21 0.18 12.14; W 3.21 0.18 -12.14; W -3.21 0.18 -12.14; W -3.21 0.18 12.14; Si 0.00 -3.96 12.15; Si 0.00 -3.96 -12.15; Si 0.00 4.32 12.16; Si 0.00 4.32 -12.16; Si -4.82 -1.88 12.16; Si -4.82 -1.88 -12.16; Si 4.82 -1.88 12.16; Si 4.82 -1.88 -12.16; Si 4.82 2.24 12.15; Si -4.82 2.24 12.15; Si -4.82 2.24 -12.15; Si 4.82 2.24 -12.15; W 6.42 0.18 12.14; W 6.42 0.18 -12.14; W -6.42 0.18 12.14; W -6.42 0.18 -12.14; Si 0.00 -1.49 14.17; Si -1.61 0.64 14.17; Si 1.61 0.64 14.17; W 0.00 2.67 14.17; Si -3.21 -1.49 14.17; Si 3.21 -1.49 14.17; W -1.61 -3.53 14.17; W 1.61 -3.53 14.17; W -3.21 2.67 14.17; W 3.21 2.67 14.17; Si -4.82 0.64 14.17; Si 4.82 0.64 14.17; Si -1.61 4.71 14.17; Si 1.61 4.71 14.17; Si 0.00 -5.55 14.17"}, "run_times": ["relaxations with the learned potential PET-MAD, which propose the guest's sites, 3 runs (81 to 210 atoms): 133 to 873 s each on 16 vCPUs (AMD EPYC).", "r²SCAN relaxation, 22 runs (81 to 211 atoms): 64 to 870 s each on 8 vCPUs (AMD EPYC, Intel Xeon).", "r²SCAN single point, with a search for lower electronic states, in the DFT code, 5 runs (81 to 82 atoms): 222 to 390 s each on 8 vCPUs (AMD EPYC, Intel Xeon).", "PBEsol stresses of the perfect crystal, for its lattice, in the DFT code (3 atoms): 22 s on 16 vCPUs (AMD EPYC).", "PBEsol single point, with a search for lower electronic states, in the DFT code, 4 runs (81 to 82 atoms): 93 to 172 s each on 8 vCPUs (AMD EPYC, Intel Xeon).", "RPBE stresses of the perfect crystal, for its lattice, in the DFT code (3 atoms): 25 s on 16 vCPUs (AMD EPYC).", "RPBE single point, with a search for lower electronic states, in the DFT code, 4 runs (81 to 82 atoms): 115 to 187 s each on 8 vCPUs (AMD EPYC, Intel Xeon).", "r²SCAN single point, with a search for lower electronic states, in the DFT code, 4 runs (210 to 211 atoms): 785 to 861 s each on 16 vCPUs (AMD EPYC, Intel Xeon).", "PBEsol single point, with a search for lower electronic states, in the DFT code, 2 runs (210 to 211 atoms): 626 to 693 s each on 16 vCPUs (AMD EPYC, Intel Xeon).", "RPBE single point, with a search for lower electronic states, in the DFT code, 2 runs (210 to 211 atoms): 576 to 670 s each on 16 vCPUs (AMD EPYC, Intel Xeon).", "r²SCAN single point, with a search for lower electronic states, in the DFT code, 2 runs (210 to 211 atoms): 50 to 51 s each on one H200.", "PBEsol single point, with a search for lower electronic states, in the DFT code, 2 runs (210 to 211 atoms): 35 to 37 s each on one H200.", "RPBE single point, with a search for lower electronic states, in the DFT code, 2 runs (210 to 211 atoms): 33 to 37 s each on one H200.", "r²SCAN relaxation, 2 runs (433 atoms): 15 to 18 s each on one H100.", "r²SCAN single point, with a search for lower electronic states, in the DFT code, 3 runs (432 to 433 atoms): 44 to 61 s each on one H100.", "PBEsol single point, with a search for lower electronic states, in the DFT code, 3 runs (432 to 433 atoms): 25 to 32 s each on one H100.", "RPBE single point, with a search for lower electronic states, in the DFT code, 3 runs (432 to 433 atoms): 25 to 35 s each on one H100."]}